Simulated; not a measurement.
{"formula": "V2Rh3Ir3", "space_group": "Pmmm", "property": "Bader charges", "method": {"name": "r²SCAN, with Bader's analysis of the density", "program": "our DFT code", "known_error": "In our tests on over 100 crystals, our DFT code's and VASP's mean charges of an element differed by 0.01 e in the median, and by about 0.3 e at most, in perchlorates, where our DFT code's match a calculation with all the electrons."}, "notes": ["Sites are numbered by element in the order of the structure's list, and are given only where an element's atoms differ by 0.05 e or more.", "A Bader charge is not an oxidation state: in a salt it's usually smaller, and in an alloy it also counts how the atoms share the space.", "Our own script averages the atoms' charges, and gives any maximum of the density on a bond between two like atoms of a non-metal or metalloid to those atoms.", "Electrons between the atoms, as in an electride, count as an atom's unless the density has a maximum there.", "The values leave out spin–orbit coupling."], "structure": {"cell": {"a": 3.773, "b": 3.79, "c": 7.622}, "sites": [["V", "2q", 0, 0, 0.2501], ["Rh", "1b", 0.5, 0, 0], ["Rh", "1e", 0, 0.5, 0], ["Rh", "1g", 0, 0.5, 0.5], ["Ir", "1d", 0.5, 0, 0.5], ["Ir", "2t", 0.5, 0.5, 0.2499]], "relaxed_in": "r²SCAN", "starting_structure": "a calculated one from the Alexandria database"}, "values": {"mean_charges_e": {"V": 1.36, "Rh": -0.31, "Ir": -0.6}, "charges_of_unlike_sites_e": {"Rh1": -0.34, "Rh2": -0.33, "Rh3": -0.25, "Ir1": -0.56, "Ir2": -0.62}, "mean_basin_volumes_Å3": {"V": 8.7, "Rh": 14.2, "Ir": 16.3}}, "ground_state": {"method": "r²SCAN", "program": "our DFT code", "energy_above_hull_meV_per_atom": 8, "magnetic_order": "none"}, "run_times": {"this_property": ["Our DFT code, r²SCAN single point with Bader charges (8 atoms, 800 k-points): 64 s on 4 vCPUs (Intel Xeon)."]}}